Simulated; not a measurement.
{"formula": "Ba3CaNp2O9", "space_group": "C2", "property": "relaxed structure and formation energy", "method": {"name": "r²SCAN+U (U = 1 eV on Np)", "program": "dft", "known_error": "On 18 oxides and halides of Np and Pu in our tests, each left out of the fit of its elements' energies, it missed measured formation enthalpies by 0.04 eV per atom on average, but, partly against estimated enthalpies, it put some halides 0.05 to 0.27 too low."}, "notes": ["A learned potential took the relaxation's first steps, and DFT finished it. No distortion of lower symmetry was looked for, except any that an order of spins or orbitals brings, so the crystal may be unstable against one.", "The values with spin–orbit coupling rest on a further run, with no atom moved and the spins started along c. All the others leave it out.", "The hull is built from a list of measured and predicted phases of these elements, in the same method. Most of those were relaxed by a learned potential and then loosely by DFT, which in a few left the potential's cell as it was.", "The energies of the metals with a U, and of O₂, F₂ and Cl₂, each have a shift that is fitted to measured formation enthalpies.", "A label such as Ba1 counts that element's sites, in the structure's order.", "The formation energy is relative to bcc Ba, fcc Ca, Np's fitted energy and O₂'s fitted energy.", "Our list of phases has no other structure of this formula, so none was compared.", "The moments on neptunium are the spins alone, without the orbital moment, which opposes the spin and is usually as large or larger. The real moments on neptunium, and their order, may be quite different, or they may vanish.", "Neptunium has no stable isotope, so this crystal is radioactive.", "Its gap is called direct or indirect in the zone of the magnetic cell, which is twice as large as the crystal's primitive cell and folds its bands.", "The formation energy isn't corrected for spin–orbit coupling.", "In our tests on NpO₂ and PuO₂, the gap in r²SCAN+U was 0.9 to 1.4 eV too narrow (against the measured gaps in McCleskey et al., J. Appl. Phys. 113, 013515, 2013).", "With spin–orbit coupling a gap in r²SCAN+U is usually too narrow, so it needn't be nearer the real one than the gap without.", "r²SCAN+U can choose the wrong magnetic order, or give one to a crystal that really has none."], "caution": "Some of these results are doubtful; see the notes after them.", "structure": {"cell": {"a": 10.623, "b": 6.199, "c": 7.543, "beta": 90.06}, "sites": [["Ba", "2a", 0, 0, 0], ["Ba", "4c", 0.1635, 0.4856, 0.653], ["Ca", "2b", 0, 0.983, 0.5], ["Np", "4c", 0.1659, 0.4904, 0.1656], ["O", "2a", 0, 0.5636, 0], ["O", "4c", 0.0634, 0.2464, 0.3057], ["O", "4c", 0.1062, 0.718, 0.3405], ["O", "4c", 0.1741, 0.9285, 0.6834], ["O", "4c", 0.2243, 0.259, 0.9754]], "relaxed_in": "r²SCAN+U (U = 1 eV on Np)", "before_relaxation": {"source": "a calculated one from the Alexandria database", "space_group": "P-3m1", "cell": {"a": 6.201, "c": 7.616}, "sites": [["Ba", "1a", 0, 0, 0], ["Ba", "2d", "1/3", "2/3", 0.3493], ["Ca", "1b", 0, 0, 0.5], ["Np", "2d", "1/3", "2/3", 0.834], ["O", "3e", 0.5, 0, 0], ["O", "6i", 0.1747, 0.8253, 0.6758]]}}, "values": {"formation_energy_eV_per_atom": -3.31, "energy_above_hull_meV_per_atom": 37, "band_gap_eV": 1.73, "gap_is_direct": false, "least_direct_gap_eV": 1.78, "density_g_per_cm3": 7.16, "volume_Å3_per_atom": 16.56, "magnetic_order": "antiferromagnetic", "kind_of_order_is_decided_in_this_method": true, "net_moment_μB_per_formula_unit": 0.0, "band_gap_with_spin_orbit_eV": 1.51, "dimensions_of_bonding": 3, "is_polar": true, "nearest_neighbours_Å": {"Np–O": 2.03, "Ca–O": 2.3, "Ba–O": 2.71}, "neighbours": {"Ba1": "11 O at 2.71 to 3.30 Å [1 more O at 3.49 Å]", "Ba2": "12 O at 2.76 to 3.48 Å [distorted BaO₁₂ cuboctahedron]", "Ca": "6 O (2 at 2.30 and 4 at 2.33 Å) [CaO₆ octahedron, angles 80 to 104°]", "Np": "6 O at 2.03 to 2.29 Å [NpO₆ octahedron, uneven bonds]", "O1": "2 Np at 2.21 Å (156° apart) and 3 Ba (1 at 2.71 and 2 at 3.18 Å)", "O2": "1 Np at 2.14 Å, 1 Ca at 2.30 Å and 4 Ba (2 at 2.85, 1 at 3.19 and 1 at 3.34 Å)", "O3": "1 Np at 2.03 Å, 1 Ca at 2.33 Å and 4 Ba at 2.83 to 3.30 Å", "O4": "1 Np at 2.08 Å, 1 Ca at 2.33 Å and 4 Ba (3 at 2.76 to 3.09 and 1 at 3.46 Å)", "O5": "2 Np at 2.12 and 2.29 Å (162° apart) and 4 Ba (2 at 2.88, 1 at 3.29 and 1 at 3.48 Å)"}, "shortest_distances_of_other_pairs_Å": {"Ba–Np": 3.68, "Ba–Ca": 3.72}, "lowest_mixture_of_other_formulas": [{"formula": "Ba2CaNpO6", "space_group": "P2_1/c", "share_of_atoms": 0.667, "formation_energy_eV_per_atom": -3.299, "structure_is_by_analogy": true}, {"formula": "BaNpO3", "space_group": "Pnma", "share_of_atoms": 0.333, "formation_energy_eV_per_atom": -3.444, "structure_is_by_analogy": true}], "energy_above_that_mixture_meV_per_atom": 37}, "notes_on_the_results": {"notes": ["The crystal's relaxation began in space group P-3m1 with 15 atoms in the primitive cell, and didn't keep that symmetry.", "Through its 11 O, Ba1 shares faces with 6 Ba, 2 Ca and 4 Np, edges with 2 Np, and corners with 10 Ba. Through its 12 O, Ba2 shares faces with 6 Ba, 3 Ca and 5 Np, and corners with 12 Ba. Through its 6 O, Ca shares faces with 8 Ba, and corners with 6 Np. Through its 6 O, Np shares faces with 7 Ba, an edge with 1 Ba, and corners with 3 Ca and 3 Np (Np–O–Np 156 to 162°).", "Occupations of the f shells' natural orbitals, out of 1 for each spin, with U = 1 eV on Np: Np, majority 0.99 × 2, 0.34, 0.26, 0.17, 0.11, 0.09 and minority 0.21, 0.18, 0.16, 0.09, 0.08, 0.06, 0.00. These 5f orbitals are found without spin–orbit coupling, which would mix them, so the real states are combinations of them.", "The electrons with a U may settle in several states, and this is the lowest that a search found in this cell. The orbitals with a U have less symmetry than the starting structure, and the atoms were free to follow. An order of f orbitals can distort a crystal far more here than it really does."]}, "run_times": {"relaxation_and_ground_state": ["The learned potential PET-OMat, first guess at the structure, which DFT may not use (15 atoms): 10 s on 4 vCPUs (AMD EPYC).", "r²SCAN+U single point, 17 runs: from 26 s (15 atoms, 36 k-points, light settings) to 4.3 min (15 atoms, 36 k-points, spin-polarised) on 4 vCPUs (Intel Xeon), summing to 36 min.", "r²SCAN+U single point, 7 runs (spin-polarised): from 50 s (15 atoms, 36 k-points) to 3.8 min (30 atoms, 72 k-points) on 16 vCPUs, summing to 13 min.", "r²SCAN+U search for the lowest filling of the orbitals, 3 runs (spin-polarised, light settings): from 96 s (30 atoms, 9 k-points) to 5.3 min (15 atoms, 18 k-points) on 4 vCPUs (Intel Xeon), summing to 9.6 min.", "r²SCAN+U relaxation, 2 runs (15 atoms, 36 k-points, spin-polarised): 4.0 min (10 steps) and 11 min (24 steps) on 16 vCPUs (Intel Xeon).", "r²SCAN+U single point with band energies, 3 runs (30 atoms, spin-polarised): from 54 s (16 k-points, bands at 11 k-points) to 3.8 min (72 k-points, bands at 65 k-points) on 16 vCPUs (Intel Xeon), summing to 7.9 min.", "r²SCAN+U+SOC single point with band energies, 2 runs (30 atoms, 16 k-points): 7.0 min (bands at 11 k-points) and 51 min (with a search for the band edges over many further k-points) on 16 vCPUs (Intel Xeon).", "Together these used 28 vCPU-hours."]}}